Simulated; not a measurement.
{"formula": "Ca3Cd2O5", "space_group": "C2/m", "property": "spin–orbit splittings at the band edges", "method": {"name": "r²SCAN with spin–orbit coupling", "program": "dft", "known_error": "In our tests on 11 semiconductors with no atom heavier than tellurium, r²SCAN's split-off energies were typically 5% under the measured ones (in Carrier and Wei, arXiv:cond-mat/0403409), while its gaps are usually too narrow, and its spin splittings have had only one test against measurement (Sakano et al., arXiv:1205.3005)."}, "notes": ["The bands, and so the gap, were made self-consistent with spin–orbit coupling, with no atom moved.", "The crystal has an inversion, which with time reversal keeps every level twofold, so no band's spins are split.", "Coordinates of k are in the reciprocal axes of the conventional cell.", "The remaining notes are on the crystal's structure and ground state.", "The gap of an oxide of Zn, Cd, In or tetravalent Sn in r²SCAN is often half the real one."], "structure": {"cell": {"a": 10.58, "b": 4.764, "c": 10.652, "beta": 89.95}, "sites": [["Ca", "4i", 0.0492, 0, 0.3515], ["Ca", "4i", 0.1482, 0, 0.0495], ["Ca", "4i", 0.2496, 0, 0.7474], ["Cd", "4i", 0.3497, 0, 0.4487], ["Cd", "4i", 0.4489, 0, 0.1491], ["O", "4i", 0.0505, 0, 0.8493], ["O", "4i", 0.1508, 0, 0.5493], ["O", "4i", 0.248, 0, 0.2492], ["O", "4i", 0.349, 0, 0.9487], ["O", "4i", 0.4513, 0, 0.6497]], "relaxed_in": "r²SCAN", "starting_structure": "a calculated one from the Open Quantum Materials Database"}, "values": {"r²SCAN_gap_without_the_coupling_eV": 2.28, "r²SCAN_gap_with_the_coupling_eV": 2.28, "valence_top_at": "zone-boundary point k = (0.5, 0.5, 0.5)", "conduction_bottom_at": "Γ", "valence_spin_splitting_meV": 0, "valence_spin_splitting_coefficient_α_eV_Å": 0, "conduction_spin_splitting_meV": 0, "conduction_spin_splitting_coefficient_α_eV_Å": 0}, "ground_state": {"method": "r²SCAN", "program": "dft", "energy_above_hull_meV_per_atom": 0, "magnetic_order": "none"}, "notes_on_the_results": {"notes": ["Without the coupling, neither edge is a threefold level that lies clear of the other bands, so no split-off energy is given."]}, "run_times": {"this_property": ["r²SCAN+SOC single point with band energies (20 atoms, 50 k-points, with a search for the band edges over many further k-points): 24 s on 16 vCPUs (AMD EPYC)."]}}